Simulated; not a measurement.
{"what": "One Ar atom of 50 eV hits a rearranged form of amorphous SiO₂ with F, at 75° from the normal, as an ion from a plasma would", "aimed_at": "point 1 of an evenly scattered sequence, travelling at 198° from the x axis", "series": "Other records change one of the energy, the projectile, the angle, the aim and the surface.", "method": "Born–Oppenheimer dynamics on r²SCAN forces from plane-wave PAW DFT in VASP, at a cutoff of 400 eV, with the PAW files O_GW_new, Si_GW, H_GW, F_GW_new and Ar_GW, the Γ point, Gaussian smearing of 0.08 eV and no dipole correction. Our script moved the atoms by velocity Verlet, with a varying time step. The slab was relaxed in r²SCAN, to forces of 0.12 eV/Å, and starts at rest, with no thermal or zero-point motion. The Ar arrives as a neutral atom with 50 eV far from the surface, and stands for an ion that has been neutralised on its way in. The atoms at the slab's back are on weak springs, with friction and a mass of at least 16 daltons, so that they take up the shock as a deep solid would. Atoms over 6.8 Å to the side of the first contact have a weaker friction, which takes up what would have spread sideways, unless the projectile has touched them or they're off their sites. Spin-polarised states are tried as atoms come loose. They're also tried every 70 steps while a bond is broken. From 154 fs on, up to 32 more trials come every four steps while a recoil of B, C, N, O, S, Se, Mo or W that has been torn from its bonds has no moment, or has come back with a high spin (when a lower one is tried), and up to 20 of them every ten steps while a bond is broken and there's no spin. A torn recoil counts as loose. If a trial's state is lower, and the atom or group that gains the moment is loose, that gets the difference back as motion, having been pulled back by too high a state. Otherwise the difference is lost. Whatever comes clear of the slab is taken out of the cell, and its energy is corrected for the rest of its way by calculating it and the slab apart. The run ends 60 fs after the last atom had 1 eV or was on its way out, or at a limit of time or steps. It goes on for up to 510 fs after the hardest collision while a halogen, or a projectile heavier than He, is driven in and most of the energy is potential, since it may then rebound. If a bond has changed, an atom other than H is over 2 Å from its place, or the slab has gained or lost an atom, it's then relaxed with its back held, which is a sudden quench. But this flight was stopped early, at 299 fs, and wasn't relaxed, so its greatest and closest values are those up to then.", "surface": "The slab was cut from a glass that the learned potential PET-MAD-S 1.6 quenched from the melt, and that r²SCAN+rVV10 relaxed to zero stress. Its lower part is held, and the cut bonds there are capped with H or OH. That potential chose which silanols to condense, and annealed the top, and r²SCAN+rVV10 then chose among several forms. F took the place of every silanol's OH, and one Si bears two. This is one patch of 1.5 nm² of one glass, whose sites differ from each other and from other patches'. It has strained small rings, and hollows about 5 Å deep. Its highest filled level lies at its back. All that, and any count in its name, describes the surface as it was first made. A further search with nothing added, on learned potentials and then in DFT, found a rearranged form, which is the start here. Its energy against the first, in eV a cell, is -1.61 in r²SCAN+rVV10, -1.81 in RPBE and -1.60 in rev-vdW-DF2. Back bonds broken: 3 Si–O. New ones: 3 Si–O. A real surface needn't have this form. For this impact it was repeated sideways, to 2 times the area. The cell is Si₅₈O₁₀₈F₁₂H₁₂, over 290 Å², and 10.7 Å thick. Here only 38 atoms count as its back, and the rest are free.", "known_errors": "This is one trajectory, and no yield or mean. The first collision changes smoothly with the aim and the energy, but what leaves and what damage stays can change wholly with a shift of a few tenths of an Å, as a real surface's vibrations would bring. The surface is undamaged, where one under a plasma is soon disordered. The electrons stay in their ground state, so an ion's neutralisation energy and any heating of the electrons are left out. Along the part of its path that lies no more than 1 Å outside the slab, Lindhard and Scharff's formula puts the projectile's loss to them at 5.5 eV (11% of its energy), which is only a rough guide for so slow an atom, and ignores the slab's gap, which should lessen it. The usual cells' sizes and frictions were tested with the learned potential NEP89 and a ZBL repulsion, on 780 impacts of Ar at 25 to 75 eV on 13 surfaces, against cells of about 800 to 1,500 atoms, which for the amorphous ones were wider but no deeper. The projectile's fate was the same in 97%, and the energy that it kept differed by a mean 0.4% of the impact's. Where either cell lost an atom off its top, both lost as many in about 70%. The counts of broken bonds differed by 28% of their mean. This sort of impact hasn't been checked against measurements.", "doubts": ["Some of these results are doubtful; see the notes after them."], "depths": "Depths count down from the host's top, which is the highest atom of its own elements in the slab at rest, outside any loose molecule, and are negative above that. Bonds are judged by distance.", "first_atoms_near_the_line_of_flight_in_r²SCAN": [{"atom": "F", "depth_Å": 0.19, "off_the_line_by_Å": 0.32, "bonded_to": "1 Si", "its_shortest_bond_Å": 1.57, "Bader_charge_e": -0.83}, {"atom": "Si", "depth_Å": 1.49, "off_the_line_by_Å": 0.89, "bonded_to": "3 O and 1 F", "its_shortest_bond_Å": 1.57, "Bader_charge_e": 3.25}, {"atom": "O", "depth_Å": 1.17, "off_the_line_by_Å": 0.33, "bonded_to": "2 Si", "its_shortest_bond_Å": 1.62, "Bader_charge_e": -1.62}, {"atom": "Si", "depth_Å": 1.33, "off_the_line_by_Å": 1.52, "bonded_to": "3 O and 1 F", "its_shortest_bond_Å": 1.57, "Bader_charge_e": 3.24}], "outcome_in_r²SCAN": "The Ar hasn't left by the end, when it's 2.7 Å above the host's top, with 5.6 eV of kinetic energy. It's going up, with 1.3 eV along the normal. Knocked off the top: F. The computing time ran out before the impact was over, so the slab wasn't relaxed.", "the_trajectory_in_r²SCAN": {"fs": 299, "steps": 277, "the_projectile's_greatest_depth_Å": -0.06, "its_closest_approaches_Å": {"F": 1.39, "O": 2.49, "Si": 2.39}, "falls_to_a_lower_electronic_state": ["0.29 eV at 155 fs"], "what_came_clear": [{"what": "F", "through": "the top", "clear_after_fs": 198, "from_depths_Å": [0.2], "kinetic_energy_far_away_eV": 20.43, "degrees_from_the_normal": 75, "cost_of_the_rest_of_its_way_when_taken_out_eV": 0.26}], "greatest_kinetic_energy_of_one_of_the_slab's_atoms_eV": {"O": {"in_the_trajectory": 0.84, "from_a_head-on_collision_of_two_free_atoms": 40.84}, "Si": {"in_the_trajectory": 3.05, "from_a_head-on_collision_of_two_free_atoms": 48.48}, "F": {"in_the_trajectory": 27.54, "from_a_head-on_collision_of_two_free_atoms": 43.68}}, "where_the_energy_is_at_the_end_eV": {"the_motion_of_all_that_left": 20.43, "the_motion_of_all_that_stayed": 10.4, "potential_energy": 16.18, "taken_up_by_friction": 3.15, "lost_in_changes_of_electronic_state": 0.29, "lost_by_the_total's_error": -0.47}, "some_steps": {"columns": ["fs", "the projectile's depth, Å", "its kinetic energy, eV", "its nearest atom, Å", "the slab's kinetic energy, eV", "the potential energy, eV"], "rows": [[0.8, -4.13, 50.01, "F 3.30", 0.0, -0.01], [5.0, -3.96, 50.02, "F 3.14", 0.0, 0.0], [9.2, -3.8, 50.05, "F 3.11", 0.0, -0.01], [13.4, -3.63, 50.06, "F 3.22", 0.0, -0.02], [17.6, -3.46, 50.08, "F 3.44", 0.01, -0.02], [21.7, -3.29, 50.09, "F 3.77", 0.01, -0.02], [25.9, -3.13, 50.12, "O 4.09", 0.01, -0.02], [30.1, -2.96, 50.12, "O 4.30", 0.01, -0.02], [67.8, -1.48, 49.69, "F 2.44", 0.09, 0.31], [105.8, -0.19, 33.48, "F 1.43", 3.23, 13.32], [107.9, -0.15, 24.21, "F 1.39", 9.34, 16.53], [177.7, -0.49, 5.95, "Si 3.10", 27.56, 15.93], [287.2, -2.39, 5.55, "F 3.16", 6.37, 14.89]]}}, "the_hardest_collision": {"about": "The step with the greatest force on the projectile, before anything had left. Its potential energy counts from the slab at rest and the projectile far away, and is a single point in each method on r²SCAN's structures.", "fs": 107.9, "depth_Å": -0.15, "nearest_atom": "F", "distance_Å": 1.39, "r²SCAN_force_eV_per_Å": 47.2, "the_projectile's_kinetic_energy_eV": 24.21, "potential_energy_eV": {"r²SCAN": 16.56, "r²SCAN+rVV10": 16.46, "PBEsol": 15.9, "RPBE": 16.8}, "the_methods'_spread": "0.90 eV, which is 2% of the impact's energy"}, "starting_structure": {"about": "36 atoms at and beneath the first contact, relaxed in r²SCAN. All places are in Cartesian Å, with x and y from the aim, and z from the host's top. The line of flight crosses x = y = 0 at z = 2.78.", "cell": [[11.864, 12.041, 0.0], [-12.232, 12.041, 0.0], [0.0, 0.0, 24.7]], "r²SCAN_gap_on_these_k-points_eV": 6.52, "atoms": ["F -7.52 1.48 0.84", "F -3.18 -2.47 0.00", "F -11.20 -3.90 -0.19", "Si -8.12 2.18 -0.43", "O -5.32 -6.58 -1.22", "Si -2.95 -3.28 -1.33", "F -11.69 -0.43 -1.39", "Si -12.02 -4.22 -1.49", "O -4.24 -4.23 -1.55", "O -8.24 1.10 -1.64", "Si -5.09 -5.38 -2.29", "O -2.91 -2.21 -2.56", "O -11.61 -3.18 -2.65", "O -6.53 -4.83 -2.78", "Si -8.80 0.81 -3.13", "O -9.02 -5.76 -3.13", "O -10.42 0.96 -3.16", "O -8.37 -0.69 -3.55", "O -4.25 -5.92 -3.60", "Si -7.84 -4.82 -3.73", "O -8.38 -3.30 -3.79", "Si -2.48 -2.68 -4.05", "O -8.15 1.86 -4.19", "Si -11.73 -2.80 -4.21", "Si -8.86 -1.93 -4.48", "O -5.52 1.52 -4.56", "O -10.48 -1.85 -4.59", "O -7.45 -5.38 -5.20", "O -3.53 -2.48 -5.23", "Si -6.96 1.78 -5.29", "O -8.24 -1.81 -5.97", "O -5.65 -1.43 -6.07", "O -5.50 -4.02 -6.34", "O -7.27 0.62 -6.35", "Si -4.65 -2.65 -6.39", "Si -7.05 -0.94 -6.67"]}, "notes_on_the_results": {"doubts": ["The run reached its limit of computing time at 299 fs, while an atom was still fast or loose or might rebound, so more might yet have happened."]}, "run_times": ["r²SCAN relaxation in VASP, 2 runs (190 atoms): 3,731 to 4,796 s each on 32 vCPUs (AMD EPYC, Intel Xeon).", "single points of a free atom or molecule in VASP, in several spin states (r²SCAN), 2 runs (1 atoms): 32 to 80 s each on 16 vCPUs (AMD EPYC).", "a leg of a r²SCAN trajectory in VASP, 13 runs (191 atoms): 7,317 to 37,036 s each on 32 vCPUs (AMD EPYC, Intel Xeon).", "single points in VASP (r²SCAN, r²SCAN+rVV10, PBEsol, RPBE), 2 runs (190 to 191 atoms): 814 to 1,447 s each on 32 vCPUs (AMD EPYC).", "single points of a free atom or molecule in VASP, in several spin states (r²SCAN, r²SCAN+rVV10, PBEsol, RPBE) (1 atoms): 54 s on 16 vCPUs (AMD EPYC).", "r²SCAN single point in VASP, with Bader's charges by critic2 (190 atoms): 680 s on 32 vCPUs (AMD EPYC)."]}